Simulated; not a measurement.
{"formula": "RbNa2Te2", "space_group": "P2_1/m", "property": "electric field gradients and quadrupole couplings", "method": {"name": "r²SCAN+rVV10", "program": "dft", "known_error": "In our tests on 74 crystals, 83 quadrupole couplings of various elements lay typically 10% from the measured ones, and within 25% four times in five, though small ones can be far off."}, "notes": ["The gradients are for atoms at rest. Vzz is the tensor's principal value of largest size. A coupling is the size of eQVzz/h, for the isotope's tabulated quadrupole moment Q (Stone, IAEA, INDC(NDS)-0833, 2021). A site's number counts its element's sites in the structure's order.", "Spin–orbit coupling is left out, which can move the gradients at and beside Te. In our tests it moved some heavy elements' by next to nothing, and Bi's in Bi₂Se₃ by over half."], "caution": "Some of these results are doubtful; see the notes after them.", "structure": {"cell": {"a": 5.235, "b": 5.593, "c": 12.319, "beta": 95.6}, "sites": [["Rb", "2e", 0.2052, 0.25, 0.2731], ["Na", "2e", 0.3562, 0.25, 0.8746], ["Na", "2e", 0.7501, 0.25, 0.4978], ["Te", "2e", 0.28, 0.25, 0.6295], ["Te", "2e", 0.8951, 0.25, 0.0015]], "relaxed_in": "r²SCAN+rVV10", "starting_structure": "a calculated one from the Alexandria database"}, "values": {"sites": {"Rb": {"Vzz_1e21_V_per_m2": 2.41, "asymmetry": 0.41, "isotope": "87Rb", "quadrupole_coupling_size_MHz": 7.78, "highest_NQR_line_MHz": 4.0}, "Na1": {"Vzz_1e21_V_per_m2": 1.29, "asymmetry": 0.28, "Vzz_axis": "along b", "isotope": "23Na", "quadrupole_coupling_size_MHz": 3.25, "highest_NQR_line_MHz": 1.65}, "Na2": {"Vzz_1e21_V_per_m2": 0.45, "asymmetry": 0.8, "Vzz_axis": "at 58° to its shortest bond (to Te)", "isotope": "23Na", "quadrupole_coupling_size_MHz": 1.12, "highest_NQR_line_MHz": 0.617}, "Te1": {"Vzz_1e21_V_per_m2": -3.91, "asymmetry": 0.7}, "Te2": {"Vzz_1e21_V_per_m2": 63.1, "asymmetry": 0.41}}}, "ground_state": {"method": "r²SCAN+rVV10", "program": "dft", "energy_above_hull_meV_per_atom": 62, "magnetic_order": "none"}, "notes_on_the_results": {"notes": ["At Rb, Te1 and Te2, a coarser mesh of k-points may change the gradient by up to a quarter, or by 0.04 × 10²¹ V/m² where it is small."]}, "run_times": {"this_property": ["r²SCAN+rVV10 single point with electric field gradients, 2 runs (10 atoms): 33 s (576 k-points) and 62 s (1,100 k-points) on 16 vCPUs (Intel Xeon)."]}}